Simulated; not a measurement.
{"material": "monolayer MoTe₂ on Ti(0001)", "family": "contacts to monolayer semiconductors", "design": {"channel": "MoTe2", "contact": "Ti", "face": null}, "system": "monolayer MoTe₂ on Ti(0001)", "channel": "MoTe₂", "contact": "Ti", "contact_structure": "hcp", "contact_face": "(0001)", "method": "One unstrained sheet on a slab of the contact, relaxed in r²SCAN+rVV10 by our DFT code, with 0.1 eV of Gaussian smearing, from a structure that the learned potential PET-MAD had chosen and relaxed. The free sheet's HSE06 band edges, with spin–orbit shifts from r²SCAN in VASP, are placed by the electrostatic potential at the sheet's innermost atoms. The values are the cells' weighted mean.", "check_against_measurements": {"summary": "Against published spectra of 18 monolayers on clean conductors (such as those of Bruix et al.), hole barriers were 0.20 eV off (root mean square, and 0.64 at worst), and the change from one channel to another 0.13 eV off, while three monolayer transistors' electron barriers (Xing et al. and Liu et al.) were 0.16 to 0.63 eV under the calculated ones. The change from one contact to another is much less sure: in those spectra it was 0.23 eV off, no better than predicting no change (0.20), and in devices, mostly of thicker flakes that were calculated as one sheet, it was 0.34 eV off against 0.42, a gain that rests on one laboratory's series, with only 5 of 14 large calculated changes measured at half their size or more. One more measured contact gave no result, as its relaxation didn't settle. A later comparison, with one spectrum each of MoSSe, WSSe, PtTe₂, phosphorene, arsenene and PbI₂ (such as that of Sakano et al.), was worse: their hole barriers were 0.38 eV off (0.73 for phosphorene), and a change of channel 0.41 eV, against 0.73 for predicting none. Beyond those, only the dichalcogenides of Mo and W, PtSe₂, InSe and GaSe were compared. The other properties, the metallic compounds and most of the other contacts weren't.", "properties": {"electron barrier": {"bar": "missed, with an error of 0.23 eV in a change of contact in spectra, against 0.20 for predicting no change, though it met the bar in devices and, over all the spectra, for a change of channel", "least_change_taken_as_resolved": "0.45 eV"}, "hole barrier": {"bar": "missed, with an error of 0.23 eV in a change of contact in spectra, against 0.20 for predicting no change, though it met the bar in devices and, over all the spectra, for a change of channel", "least_change_taken_as_resolved": "0.45 eV"}}, "failed": {"a barrier's change between two contacts, against spectra": "an error in a change of 0.23 eV, against a bar of 0.40 and 0.20 for predicting no change, though it beat that against devices"}}, "limits": "This is an ideal, clean and static contact to an undoped sheet, unlike a metal that is evaporated straight onto one. The free sheet's edges are moved rigidly, which leaves out the contact's screening of the gap and the mixing of their states. Barriers read from transistors can be far lower. Only Fe, Co and Ni have spin, and no charge density wave is looked for. The sheet can shift one thin slab's work function by up to about 0.3 eV.", "caution": "Some of these results are doubtful; see the notes after them.", "definitions": "The electron barrier is the sheet's conduction edge less the Fermi level, and the hole barrier the Fermi level less its valence edge. The spacing is between the two facing planes of atoms. The work of separation parts the two without letting either relax.", "free_sheet": {"lattice_A": [3.539, 3.539], "ionisation_energy_eV": 5.079, "electron_affinity_eV": 3.703}, "values": {"electron_barrier_eV": 0.641, "hole_barrier_eV": 0.735, "work_function_of_slab_underside_eV": 4.597, "vacuum_level_change_on_adding_sheet_eV": -0.323, "rigid_work_of_separation_J_per_m2": 1.693, "spacing_between_outer_planes_A": 2.526}, "cells": [{"contact_thickness": "4 planes", "contact_strains": [0.0057, 0.0057], "area_A2": 97.61, "weight": 0.5, "values": {"electron_barrier_eV": 0.65, "hole_barrier_eV": 0.725, "work_function_of_slab_underside_eV": 4.587, "vacuum_level_change_on_adding_sheet_eV": -0.311, "rigid_work_of_separation_J_per_m2": 1.678, "spacing_between_outer_planes_A": 2.525}, "largest_force_eV_per_A": 0.025, "structure_from_learned_potential": {"cell_A": [[10.616, 0.0, 0.0], [-5.308, 9.194, 0.0], [0.0, 0.0, 26.975]], "symbols": ["Mo", "Te", "Te", "Mo", "Te", "Te", "Mo", "Te", "Te", "Mo", "Te", "Te", "Mo", "Te", "Te", "Mo", "Te", "Te", "Mo", "Te", "Te", "Mo", "Te", "Te", "Mo", "Te", "Te", "Ti", "Ti", "Ti", "Ti", "Ti", "Ti", "Ti", "Ti", "Ti", "Ti", "Ti", "Ti", "Ti", "Ti", "Ti", "Ti", "Ti", "Ti", "Ti", "Ti", "Ti", "Ti", "Ti", "Ti", "Ti", "Ti", "Ti", "Ti", "Ti", "Ti", "Ti", "Ti", "Ti", "Ti", "Ti", "Ti", "Ti", "Ti", "Ti", "Ti", "Ti", "Ti", "Ti", "Ti", "Ti", "Ti", "Ti", "Ti", "Ti", "Ti", "Ti", "Ti"], "positions_A": [[4.446, 3.463, 18.087], [4.243, 5.381, 19.969], [4.148, 5.376, 16.157], [2.435, 6.16, 18.138], [2.486, 8.432, 19.766], [2.484, 8.433, 16.597], [0.542, 9.62, 18.143], [0.729, 11.56, 19.975], [0.765, 11.56, 16.151], [7.826, 3.112, 18.089], [7.789, 5.369, 19.703], [7.788, 5.372, 16.444], [5.819, 6.478, 18.084], [6.073, 8.397, 19.97], [6.057, 8.374, 16.137], [4.483, 9.525, 18.137], [4.26, 11.48, 19.968], [4.306, 11.398, 16.164], [11.125, 3.422, 18.085], [11.278, 5.351, 19.966], [11.252, 5.378, 16.15], [9.725, 6.525, 18.088], [9.571, 8.446, 19.966], [9.622, 8.536, 16.175], [7.807, 9.242, 18.086], [7.796, 11.507, 19.709], [7.797, 11.513, 16.48], [-0.093, 0.19, 13.772], [2.76, 0.676, 14.005], [0.876, 2.921, 14.009], [-1.228, 4.924, 13.853], [-3.231, 7.052, 13.847], [5.613, 1.235, 13.748], [3.738, 3.43, 13.977], [1.854, 5.643, 13.76], [-0.367, 7.636, 13.71], [8.448, 2.167, 13.722], [6.529, 4.263, 13.861], [4.603, 6.466, 13.722], [2.459, 8.479, 13.826], [-0.408, 1.65, 11.58], [2.45, 2.357, 11.58], [0.408, 4.479, 11.58], [-1.633, 6.601, 11.58], [-3.675, 8.723, 11.58], [5.308, 3.065, 11.58], [3.267, 5.186, 11.58], [1.225, 7.308, 11.58], [4.492, 0.236, 11.58], [8.166, 3.772, 11.58], [6.125, 5.894, 11.58], [4.083, 8.015, 11.58], [7.35, 0.943, 11.58], [0.0, 0.0, 9.172], [2.858, 0.707, 9.172], [0.817, 2.829, 9.172], [-1.225, 4.951, 9.172], [-3.267, 7.072, 9.172], [5.716, 1.414, 9.172], [3.675, 3.536, 9.172], [1.633, 5.658, 9.172], [-0.408, 7.78, 9.172], [8.575, 2.122, 9.172], [6.533, 4.243, 9.172], [4.492, 6.365, 9.172], [2.45, 8.487, 9.172], [-0.408, 1.65, 7.0], [2.45, 2.357, 7.0], [0.408, 4.479, 7.0], [-1.633, 6.601, 7.0], [-3.675, 8.723, 7.0], [5.308, 3.065, 7.0], [3.267, 5.186, 7.0], [1.225, 7.308, 7.0], [4.492, 0.236, 7.0], [8.166, 3.772, 7.0], [6.125, 5.894, 7.0], [4.083, 8.015, 7.0], [7.35, 0.943, 7.0]]}, "structure_after_dft": {"cell_A": [[10.616, 0.0, 0.0], [-5.308, 9.194, 0.0], [0.0, 0.0, 26.975]], "symbols": ["Mo", "Te", "Te", "Mo", "Te", "Te", "Mo", "Te", "Te", "Mo", "Te", "Te", "Mo", "Te", "Te", "Mo", "Te", "Te", "Mo", "Te", "Te", "Mo", "Te", "Te", "Mo", "Te", "Te", "Ti", "Ti", "Ti", "Ti", "Ti", "Ti", "Ti", "Ti", "Ti", "Ti", "Ti", "Ti", "Ti", "Ti", "Ti", "Ti", "Ti", "Ti", "Ti", "Ti", "Ti", "Ti", "Ti", "Ti", "Ti", "Ti", "Ti", "Ti", "Ti", "Ti", "Ti", "Ti", "Ti", "Ti", "Ti", "Ti", "Ti", "Ti", "Ti", "Ti", "Ti", "Ti", "Ti", "Ti", "Ti", "Ti", "Ti", "Ti", "Ti", "Ti", "Ti", "Ti"], "positions_A": [[4.304, 3.469, 18.12], [4.206, 5.426, 19.977], [4.151, 5.438, 16.251], [2.398, 6.309, 18.17], [2.461, 8.472, 19.877], [2.459, 8.472, 16.498], [0.618, 9.607, 18.171], [0.687, 11.609, 19.967], [0.72, 11.613, 16.268], [7.806, 3.278, 18.137], [7.768, 5.408, 19.843], [7.768, 5.408, 16.291], [5.905, 6.442, 18.137], [6.063, 8.441, 19.966], [6.052, 8.412, 16.265], [4.364, 9.498, 18.168], [4.228, 11.507, 19.976], [4.245, 11.453, 16.253], [11.183, 3.379, 18.12], [11.248, 5.37, 19.967], [11.226, 5.395, 16.267], [9.594, 6.506, 18.138], [9.564, 8.486, 19.979], [9.604, 8.528, 16.254], [7.822, 9.38, 18.121], [7.769, 11.538, 19.807], [7.769, 11.539, 16.337], [-0.041, 0.012, 13.737], [2.814, 0.708, 13.86], [0.842, 2.87, 13.864], [-1.217, 5.004, 13.811], [-3.312, 7.053, 13.812], [5.732, 1.372, 13.734], [3.699, 3.494, 13.86], [1.669, 5.692, 13.737], [-0.419, 7.784, 13.691], [8.588, 2.134, 13.693], [6.576, 4.214, 13.814], [4.498, 6.35, 13.692], [2.451, 8.488, 13.75], [-0.408, 1.65, 11.58], [2.45, 2.357, 11.58], [0.408, 4.479, 11.58], [-1.633, 6.601, 11.58], [-3.675, 8.723, 11.58], [5.308, 3.065, 11.58], [3.267, 5.186, 11.58], [1.225, 7.308, 11.58], [4.492, 0.236, 11.58], [8.166, 3.772, 11.58], [6.125, 5.894, 11.58], [4.083, 8.015, 11.58], [7.35, 0.943, 11.58], [0.0, 0.0, 9.168], [2.858, 0.707, 9.168], [0.817, 2.829, 9.168], [-1.225, 4.951, 9.168], [-3.267, 7.072, 9.168], [5.716, 1.414, 9.168], [3.675, 3.536, 9.168], [1.633, 5.658, 9.168], [-0.408, 7.78, 9.168], [8.575, 2.122, 9.168], [6.533, 4.243, 9.168], [4.492, 6.365, 9.168], [2.45, 8.487, 9.168], [-0.408, 1.65, 7.026], [2.45, 2.357, 7.026], [0.408, 4.479, 7.026], [-1.633, 6.601, 7.026], [-3.675, 8.723, 7.026], [5.308, 3.065, 7.026], [3.267, 5.186, 7.026], [1.225, 7.308, 7.026], [4.492, 0.236, 7.026], [8.166, 3.772, 7.026], [6.125, 5.894, 7.026], [4.083, 8.015, 7.026], [7.35, 0.943, 7.026]]}}, {"contact_thickness": "5 planes", "contact_strains": [0.0057, 0.0057], "area_A2": 97.61, "weight": 0.5, "values": {"electron_barrier_eV": 0.632, "hole_barrier_eV": 0.744, "work_function_of_slab_underside_eV": 4.608, "vacuum_level_change_on_adding_sheet_eV": -0.336, "rigid_work_of_separation_J_per_m2": 1.707, "spacing_between_outer_planes_A": 2.527}, "largest_force_eV_per_A": 0.032, "structure_from_learned_potential": {"cell_A": [[10.616, 0.0, 0.0], [-5.308, 9.194, 0.0], [0.0, 0.0, 29.305]], "symbols": ["Mo", "Te", "Te", "Mo", "Te", "Te", "Mo", "Te", "Te", "Mo", "Te", "Te", "Mo", "Te", "Te", "Mo", "Te", "Te", "Mo", "Te", "Te", "Mo", "Te", "Te", "Mo", "Te", "Te", "Ti", "Ti", "Ti", "Ti", "Ti", "Ti", "Ti", "Ti", "Ti", "Ti", "Ti", "Ti", "Ti", "Ti", "Ti", "Ti", "Ti", "Ti", "Ti", "Ti", "Ti", "Ti", "Ti", "Ti", "Ti", "Ti", "Ti", "Ti", "Ti", "Ti", "Ti", "Ti", "Ti", "Ti", "Ti", "Ti", "Ti", "Ti", "Ti", "Ti", "Ti", "Ti", "Ti", "Ti", "Ti", "Ti", "Ti", "Ti", "Ti", "Ti", "Ti", "Ti", "Ti", "Ti", "Ti", "Ti", "Ti", "Ti", "Ti", "Ti", "Ti", "Ti", "Ti", "Ti", "Ti"], "positions_A": [[4.937, 2.432, 20.42], [4.906, 4.689, 22.036], [4.906, 4.691, 18.774], [2.936, 5.793, 20.418], [3.188, 7.715, 22.302], [3.171, 7.689, 18.476], [1.596, 8.846, 20.47], [1.371, 10.803, 22.299], [1.419, 10.719, 18.497], [8.24, 2.742, 20.416], [8.391, 4.666, 22.3], [8.372, 4.697, 18.477], [6.845, 5.843, 20.418], [6.69, 7.762, 22.298], [6.74, 7.85, 18.499], [4.926, 8.553, 20.417], [4.909, 10.82, 22.039], [4.911, 10.824, 18.814], [12.174, 2.777, 20.419], [11.972, 4.697, 22.3], [11.877, 4.696, 18.496], [10.163, 5.479, 20.47], [10.216, 7.753, 22.097], [10.216, 7.755, 18.927], [8.272, 8.94, 20.471], [8.459, 10.878, 22.305], [8.491, 10.882, 18.477], [-0.106, -0.018, 16.337], [2.751, 0.522, 16.088], [0.888, 2.728, 16.332], [-1.008, 4.933, 16.092], [-3.232, 6.926, 16.044], [5.589, 1.454, 16.048], [3.674, 3.556, 16.19], [1.743, 5.749, 16.052], [-0.404, 7.768, 16.156], [8.631, 2.22, 16.343], [6.522, 4.216, 16.184], [4.524, 6.351, 16.185], [2.36, 8.672, 16.094], [-0.408, 1.65, 13.899], [2.45, 2.357, 13.899], [0.408, 4.479, 13.899], [-1.633, 6.601, 13.899], [-3.675, 8.723, 13.899], [5.308, 3.065, 13.899], [3.267, 5.186, 13.899], [1.225, 7.308, 13.899], [4.492, 0.236, 13.899], [8.166, 3.772, 13.899], [6.125, 5.894, 13.899], [4.083, 8.015, 13.899], [7.35, 0.943, 13.899], [0.0, 0.0, 11.558], [2.858, 0.707, 11.558], [0.817, 2.829, 11.558], [-1.225, 4.951, 11.558], [-3.267, 7.072, 11.558], [5.716, 1.414, 11.558], [3.675, 3.536, 11.558], [1.633, 5.658, 11.558], [-0.408, 7.78, 11.558], [8.575, 2.122, 11.558], [6.533, 4.243, 11.558], [4.492, 6.365, 11.558], [2.45, 8.487, 11.558], [-0.408, 1.65, 9.172], [2.45, 2.357, 9.172], [0.408, 4.479, 9.172], [-1.633, 6.601, 9.172], [-3.675, 8.723, 9.172], [5.308, 3.065, 9.172], [3.267, 5.186, 9.172], [1.225, 7.308, 9.172], [4.492, 0.236, 9.172], [8.166, 3.772, 9.172], [6.125, 5.894, 9.172], [4.083, 8.015, 9.172], [7.35, 0.943, 9.172], [0.0, 0.0, 7.0], [2.858, 0.707, 7.0], [0.817, 2.829, 7.0], [-1.225, 4.951, 7.0], [-3.267, 7.072, 7.0], [5.716, 1.414, 7.0], [3.675, 3.536, 7.0], [1.633, 5.658, 7.0], [-0.408, 7.78, 7.0], [8.575, 2.122, 7.0], [6.533, 4.243, 7.0], [4.492, 6.365, 7.0], [2.45, 8.487, 7.0]]}, "structure_after_dft": {"cell_A": [[10.616, 0.0, 0.0], [-5.308, 9.194, 0.0], [0.0, 0.0, 29.305]], "symbols": ["Mo", "Te", "Te", "Mo", "Te", "Te", "Mo", "Te", "Te", "Mo", "Te", "Te", "Mo", "Te", "Te", "Mo", "Te", "Te", "Mo", "Te", "Te", "Mo", "Te", "Te", "Mo", "Te", "Te", "Ti", "Ti", "Ti", "Ti", "Ti", "Ti", "Ti", "Ti", "Ti", "Ti", "Ti", "Ti", "Ti", "Ti", "Ti", "Ti", "Ti", "Ti", "Ti", "Ti", "Ti", "Ti", "Ti", "Ti", "Ti", "Ti", "Ti", "Ti", "Ti", "Ti", "Ti", "Ti", "Ti", "Ti", "Ti", "Ti", "Ti", "Ti", "Ti", "Ti", "Ti", "Ti", "Ti", "Ti", "Ti", "Ti", "Ti", "Ti", "Ti", "Ti", "Ti", "Ti", "Ti", "Ti", "Ti", "Ti", "Ti", "Ti", "Ti", "Ti", "Ti", "Ti", "Ti", "Ti", "Ti"], "positions_A": [[4.928, 2.668, 20.455], [4.897, 4.719, 22.233], [4.896, 4.718, 18.552], [3.105, 5.717, 20.456], [3.184, 7.756, 22.257], [3.169, 7.728, 18.606], [1.42, 8.777, 20.49], [1.353, 10.827, 22.264], [1.366, 10.775, 18.598], [8.379, 2.658, 20.439], [8.383, 4.684, 22.256], [8.368, 4.711, 18.606], [6.658, 5.772, 20.455], [6.687, 7.79, 22.264], [6.726, 7.828, 18.598], [4.94, 8.765, 20.439], [4.896, 10.848, 22.191], [4.896, 10.847, 18.602], [11.986, 2.732, 20.439], [11.958, 4.732, 22.264], [11.906, 4.749, 18.6], [10.15, 5.702, 20.49], [10.205, 7.784, 22.254], [10.206, 7.784, 18.73], [8.429, 8.873, 20.489], [8.431, 10.911, 22.256], [8.462, 10.912, 18.605], [-0.032, -0.004, 16.169], [2.885, 0.678, 16.056], [0.838, 2.802, 16.171], [-1.216, 4.985, 16.054], [-3.28, 7.079, 16.023], [5.728, 1.419, 16.022], [3.711, 3.507, 16.112], [1.632, 5.641, 16.022], [-0.408, 7.778, 16.014], [8.588, 2.15, 16.165], [6.541, 4.286, 16.113], [4.449, 6.349, 16.114], [2.413, 8.476, 16.054], [-0.408, 1.65, 13.871], [2.45, 2.357, 13.871], [0.408, 4.479, 13.871], [-1.633, 6.601, 13.871], [-3.675, 8.723, 13.871], [5.308, 3.065, 13.871], [3.267, 5.186, 13.871], [1.225, 7.308, 13.871], [4.492, 0.236, 13.871], [8.166, 3.772, 13.871], [6.125, 5.894, 13.871], [4.083, 8.015, 13.871], [7.35, 0.943, 13.871], [0.0, 0.0, 11.556], [2.858, 0.707, 11.556], [0.817, 2.829, 11.556], [-1.225, 4.951, 11.556], [-3.267, 7.072, 11.556], [5.716, 1.414, 11.556], [3.675, 3.536, 11.556], [1.633, 5.658, 11.556], [-0.408, 7.78, 11.556], [8.575, 2.122, 11.556], [6.533, 4.243, 11.556], [4.492, 6.365, 11.556], [2.45, 8.487, 11.556], [-0.408, 1.65, 9.188], [2.45, 2.357, 9.188], [0.408, 4.479, 9.188], [-1.633, 6.601, 9.188], [-3.675, 8.723, 9.188], [5.308, 3.065, 9.188], [3.267, 5.186, 9.188], [1.225, 7.308, 9.188], [4.492, 0.236, 9.188], [8.166, 3.772, 9.188], [6.125, 5.894, 9.188], [4.083, 8.015, 9.188], [7.35, 0.943, 9.188], [0.0, 0.0, 7.045], [2.858, 0.707, 7.045], [0.817, 2.829, 7.045], [-1.225, 4.951, 7.045], [-3.267, 7.072, 7.045], [5.716, 1.414, 7.045], [3.675, 3.536, 7.045], [1.633, 5.658, 7.045], [-0.408, 7.78, 7.045], [8.575, 2.122, 7.045], [6.533, 4.243, 7.045], [4.492, 6.365, 7.045], [2.45, 8.487, 7.045]]}}], "notes_on_the_results": {"notes": ["the sheet is chemically bound, by over 1 J/m², so mixed states may lie in its gap, and the barriers only say where the free sheet's edges would lie"]}, "run_times": ["starting structure from the learned potential PET-MAD, 2 runs (79 to 92 atoms): 53 to 57 s each on 16 vCPUs (Intel Xeon).", "r²SCAN+rVV10 relaxation in our DFT code, 2 runs (79 to 92 atoms): 1,062 to 1,207 s each on 16 vCPUs (AMD EPYC, Intel Xeon).", "r²SCAN+rVV10 single point in our DFT code, 2 runs (79 to 92 atoms): 184 to 382 s each on 60 vCPUs (AMD EPYC).", "r²SCAN+rVV10 single points on the whole and its two parts in our DFT code, 2 runs (79 to 92 atoms): 198 to 302 s each on 16 vCPUs (AMD EPYC)."]}